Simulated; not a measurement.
{"series": "Responses to fields and strains: Fluorite oxides with 2 Y on cation sites and 1 anion vacancy, in a cell of 32 formula units, as a (111) film at -2% strain", "what_changes": "the host", "about": "These values are gathered from the members' own records, and the series may have further members that aren't given here. A pair of members is compared in the methods that have both. The methods disagree on it if two put it in opposite orders, each by more than any stated margin, and it's otherwise too close to tell if one is within that margin. Signs are counted likewise. A percentage is null where the mean size is within the margin. Agreement between methods doesn't show that they're right.", "quantities": [{"quantity": "the polar phase's static permittivity normal to the film", "methods_and_checks": ["DFT, for one domain at 0 K, from structures that the learned potential PET-MAD proposed. Each functional has its own relaxations. Against measurements, the static permittivity of stress-free cells in r²SCAN+rVV10 had errors of −31 to +145% (8 values) in HfO2 and its alloys and −11 to +27% (6 values) in ZrO2 and its alloys."], "members": [{"member": "Hf0.5Zr0.5O2", "r²SCAN+rVV10": 22.7, "r²SCAN": 23.4, "PBEsol": 24.1, "LDA": 22.7}, {"member": "HfO2", "r²SCAN+rVV10": 21.1, "r²SCAN": 21.8, "PBEsol": 22.4, "LDA": 21.2}, {"member": "ZrO2", "r²SCAN+rVV10": 24.9, "r²SCAN": 25.7, "PBEsol": 26.2, "LDA": 24.8}], "agreement": {"margin": 0.2, "all methods": {"on_each_member's_sign": {"agree": 3, "disagree": 0}, "on_each_pair's_order": {"agree": 3, "disagree": 0}}, "r²SCAN against r²SCAN+rVV10": {"on_each_member's_sign": {"agree": 3, "disagree": 0}, "on_each_pair's_order": {"agree": 3, "disagree": 0}, "mean_difference": 0.733, "mean_absolute_difference_as_percent_of_the_mean_size": 3.2, "mean_absolute_difference_in_changes_between_members_as_percent_of_their_mean_size": 2.6}, "PBEsol against r²SCAN+rVV10": {"on_each_member's_sign": {"agree": 3, "disagree": 0}, "on_each_pair's_order": {"agree": 3, "disagree": 0}, "mean_difference": 1.33, "mean_absolute_difference_as_percent_of_the_mean_size": 5.8, "mean_absolute_difference_in_changes_between_members_as_percent_of_their_mean_size": 2.6}, "LDA against r²SCAN+rVV10": {"on_each_member's_sign": {"agree": 3, "disagree": 0}, "on_each_pair's_order": {"agree": 3, "disagree": 0}, "mean_difference": 0.0, "mean_absolute_difference_as_percent_of_the_mean_size": 0.3, "mean_absolute_difference_in_changes_between_members_as_percent_of_their_mean_size": 5.3}}}, {"quantity": "the polar phase's e33, in C/m²", "methods_and_checks": ["DFT, for one domain at 0 K, from structures that the learned potential PET-MAD proposed. Each functional has its own relaxations. Signs are for an axis along the polarisation, as counted from the fluorite structure. This quantity wasn't checked against measurements in HfO2 or ZrO2."], "members": [{"member": "Hf0.5Zr0.5O2", "r²SCAN+rVV10": -1.82, "r²SCAN": -1.54, "PBEsol": -1.7, "LDA": -2.03}, {"member": "HfO2", "r²SCAN+rVV10": -1.63, "r²SCAN": -1.41, "PBEsol": -1.54, "LDA": -1.78}, {"member": "ZrO2", "r²SCAN+rVV10": -2.05, "r²SCAN": -1.71, "PBEsol": -1.9, "LDA": -2.36}], "agreement": {"margin": 0.015, "all methods": {"on_each_member's_sign": {"agree": 3, "disagree": 0}, "on_each_pair's_order": {"agree": 3, "disagree": 0}}, "r²SCAN against r²SCAN+rVV10": {"on_each_member's_sign": {"agree": 3, "disagree": 0}, "on_each_pair's_order": {"agree": 3, "disagree": 0}, "mean_difference": 0.28, "mean_absolute_difference_as_percent_of_the_mean_size": 15.3, "mean_absolute_difference_in_changes_between_members_as_percent_of_their_mean_size": 28.6}, "PBEsol against r²SCAN+rVV10": {"on_each_member's_sign": {"agree": 3, "disagree": 0}, "on_each_pair's_order": {"agree": 3, "disagree": 0}, "mean_difference": 0.12, "mean_absolute_difference_as_percent_of_the_mean_size": 6.5, "mean_absolute_difference_in_changes_between_members_as_percent_of_their_mean_size": 14.3}, "LDA against r²SCAN+rVV10": {"on_each_member's_sign": {"agree": 3, "disagree": 0}, "on_each_pair's_order": {"agree": 3, "disagree": 0}, "mean_difference": -0.223, "mean_absolute_difference_as_percent_of_the_mean_size": 12.2, "mean_absolute_difference_in_changes_between_members_as_percent_of_their_mean_size": 38.1}}}, {"quantity": "the polar phase's d33 with its plane clamped, in pm/V", "methods_and_checks": ["DFT, for one domain at 0 K, from structures that the learned potential PET-MAD proposed. Each functional has its own relaxations. Signs are for an axis along the polarisation, as counted from the fluorite structure. This quantity wasn't checked against measurements in HfO2 or ZrO2."], "members": [{"member": "Hf0.5Zr0.5O2", "r²SCAN+rVV10": -3.41, "r²SCAN": -3.57, "PBEsol": -3.28, "LDA": -3.0}, {"member": "HfO2", "r²SCAN+rVV10": -2.88, "r²SCAN": -3.09, "PBEsol": -2.84, "LDA": -2.48}, {"member": "ZrO2", "r²SCAN+rVV10": -3.87, "r²SCAN": -4.0, "PBEsol": -3.66, "LDA": -3.46}], "agreement": {"margin": 0.05, "all methods": {"on_each_member's_sign": {"agree": 3, "disagree": 0}, "on_each_pair's_order": {"agree": 3, "disagree": 0}}, "r²SCAN against r²SCAN+rVV10": {"on_each_member's_sign": {"agree": 3, "disagree": 0}, "on_each_pair's_order": {"agree": 3, "disagree": 0}, "mean_difference": -0.167, "mean_absolute_difference_as_percent_of_the_mean_size": 4.9, "mean_absolute_difference_in_changes_between_members_as_percent_of_their_mean_size": 8.1}, "PBEsol against r²SCAN+rVV10": {"on_each_member's_sign": {"agree": 3, "disagree": 0}, "on_each_pair's_order": {"agree": 3, "disagree": 0}, "mean_difference": 0.127, "mean_absolute_difference_as_percent_of_the_mean_size": 3.7, "mean_absolute_difference_in_changes_between_members_as_percent_of_their_mean_size": 17.2}, "LDA against r²SCAN+rVV10": {"on_each_member's_sign": {"agree": 3, "disagree": 0}, "on_each_pair's_order": {"agree": 3, "disagree": 0}, "mean_difference": 0.407, "mean_absolute_difference_as_percent_of_the_mean_size": 12.0, "mean_absolute_difference_in_changes_between_members_as_percent_of_their_mean_size": 1.0}}}, {"quantity": "the tetragonal phase's static permittivity normal to the film, with its fourfold axis at about 55° to the film's normal", "methods_and_checks": ["DFT, for one domain at 0 K, from structures that the learned potential PET-MAD proposed. Each functional has its own relaxations. Against measurements, the static permittivity of stress-free cells in r²SCAN+rVV10 had errors of −31 to +145% (8 values) in HfO2 and its alloys and −11 to +27% (6 values) in ZrO2 and its alloys."], "members": [{"member": "Hf0.5Zr0.5O2", "note": "In r²SCAN+rVV10, r²SCAN and PBEsol the tetragonal cell has distorted with the cell's own period, and only 50 to 61% of the Hf and Zr that could have eight bonds keep them. That can halve its permittivity. The other methods are in a less distorted form.", "r²SCAN+rVV10": 37.9, "r²SCAN": 36.9, "PBEsol": 39.5, "LDA": 40.9}, {"member": "HfO2", "note": "In every method the tetragonal cell has distorted with the cell's own period, and only 38 to 76% of the Hf and Zr that could have eight bonds keep them. That can halve its permittivity.", "r²SCAN+rVV10": 28.4, "r²SCAN": 26.2, "PBEsol": 27.7, "LDA": 42.3}, {"member": "ZrO2", "note": "In r²SCAN the tetragonal cell has distorted with the cell's own period, and only 76% of the Hf and Zr that could have eight bonds keep them. That can halve its permittivity. The other methods are in a less distorted form.", "r²SCAN+rVV10": 43.3, "r²SCAN": 50.8, "PBEsol": 44.5, "LDA": 42.2}], "agreement": {"margin": 0.4, "all methods": {"on_each_member's_sign": {"agree": 3, "disagree": 0}, "on_each_pair's_order": {"agree": 1, "disagree": 1, "too_close_to_tell": 1}}, "r²SCAN against r²SCAN+rVV10": {"on_each_member's_sign": {"agree": 3, "disagree": 0}, "on_each_pair's_order": {"agree": 3, "disagree": 0}, "mean_difference": 1.43, "mean_absolute_difference_as_percent_of_the_mean_size": 9.8, "mean_absolute_difference_in_changes_between_members_as_percent_of_their_mean_size": 65.1}, "PBEsol against r²SCAN+rVV10": {"on_each_member's_sign": {"agree": 3, "disagree": 0}, "on_each_pair's_order": {"agree": 3, "disagree": 0}, "mean_difference": 0.7, "mean_absolute_difference_as_percent_of_the_mean_size": 3.2, "mean_absolute_difference_in_changes_between_members_as_percent_of_their_mean_size": 15.4}, "LDA against r²SCAN+rVV10": {"on_each_member's_sign": {"agree": 3, "disagree": 0}, "on_each_pair's_order": {"agree": 1, "disagree": 1, "too_close_to_tell": 1}, "mean_difference": 5.27, "mean_absolute_difference_as_percent_of_the_mean_size": 16.4, "mean_absolute_difference_in_changes_between_members_as_percent_of_their_mean_size": 100.7}}}]}